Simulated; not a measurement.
{"formula": "Si5O(PO4)6", "space_group": "R-3", "property": "surface energy and band edges", "of": {"face": "(2 -1 -1 6)", "termination": "O (out of 3 O), with 2 O at 0.55 Å, SiO at 0.81 Å, 2 O (out of 3 O) at 0.98 Å and O at 1.10 Å beneath it as cut"}, "method": {"name": "r²SCAN on a slab, with HSE06 for the band edges that are marked so", "program": "dft", "known_error": "In our tests on ten faces, ionisation energies were on average 0.4 eV off in HSE06 and 0.8 in r²SCAN, and up to 1.1 and 1.7 too low (MgO), and seven faces' affinities 0.3 and 0.4 eV off on average, and up to 0.9 and 1.2; the surface energy is untested."}, "notes": ["The cut parts groups that share a corner in the crystal, and leaves the bridging O on only one of them. Such a face may bond again in a way that wasn't found, and lie much lower.", "The band edges are the crystal's own, and leave out the face's states in the gap.", "The cut isn't flat, but goes round some atoms.", "The cut breaks 6.5 Si–O (1.62 to 1.79 Å) bonds per nm², for the two new faces together.", "The slab is bare and stoichiometric. A learned potential (PET-OMat) chose its cut and starting positions, from which r²SCAN relaxed it, with its middle held. A reconstruction may have been missed.", "The remaining notes are on the crystal's structure and ground state.", "The gap in r²SCAN is typically 20 to 30% too narrow, by our tests."], "caution": "Some of these results are doubtful; see the notes after them.", "structure": {"cell": {"a": 7.868, "c": 24.196}, "sites": [["Si", "3a", 0, 0, 0], ["Si", "6c", 0, 0, 0.1799], ["Si", "6c", 0, 0, 0.4342], ["P", "18f", 0.0191, 0.2856, 0.9075], ["O", "3b", 0, 0, 0.5], ["O", "18f", 0.0206, 0.8188, 0.4101], ["O", "18f", 0.0647, 0.2092, 0.9593], ["O", "18f", 0.0804, 0.8742, 0.7783], ["O", "18f", 0.0828, 0.87, 0.1374]], "relaxed_in": "r²SCAN", "starting_structure": "a calculated one from the Materials Project", "slab": {"atoms": 216, "thickness_A": 16.9, "surface_cell": {"a": 12.15, "b": 13.63, "gamma": 112.0}}}, "values": {"surface_energy_J_per_m2": 1.06, "ionisation_energy_eV": 10.52, "electron_affinity_eV": 3.83, "ionisation_energy_hse06_eV": 11.44, "electron_affinity_hse06_eV": 3.59, "gap_at_face_eV": 4.27, "filled_surface_states_above_valence_top_eV": 2.19, "empty_surface_states_below_conduction_bottom_eV": 0.23, "tensile_surface_stress_averaged_over_directions_N_per_m": 1.5, "outer_atoms_move_out_from_slab_middle_A": {"O": 0.34}}, "ground_state": {"method": "r²SCAN", "program": "dft", "energy_above_hull_meV_per_atom": 0, "magnetic_order": "none"}, "notes_on_the_results": {"notes": ["The surface energy isn't converged with thickness: a thinner slab gives 1.19 J/m².", "The face's states suggest that broken Si–O bonds are left dangling, and a face that rebonds can have a far lower energy and other band edges.", "The gap at the face isn't converged with thickness: a thinner slab's is at most 3.53 eV.", "The gap is wider than any in our tests, so the band edges may be off by more than in those.", "The surface stress isn't converged with thickness: a thinner slab gives 1.8 N/m."]}, "run_times": {"this_property": ["The learned potential PET-OMat, first guess at the structure, which DFT may not use (36 atoms): 15 s on 4 vCPUs (Intel Xeon).", "The learned potential PET-OMat, screening and relaxations of candidate slabs, 6 runs: from 1.8 min (at most 128 atoms, 1 face) to 12 min (at most 200 atoms, 5 faces) on 16 vCPUs, summing to 37 min.", "r²SCAN relaxation in a fixed cell, 5 runs (cell with vacuum): from 42 s (72 atoms, 6 k-points, 7 steps) to 2.9 min (216 atoms, 4 k-points, 9 steps) on 16 vCPUs (AMD EPYC), summing to 9.5 min.", "r²SCAN single point, 14 runs: from 13 s (36 atoms, 36 k-points) to 3.9 min (108 atoms, 42 k-points, cell with vacuum) on 16 vCPUs (AMD EPYC), summing to 14 min.", "r²SCAN single point, 3 runs (36 atoms): from 11 s (3×3×3 k-mesh) to 38 s (45 k-points) on 4 vCPUs (AMD EPYC), summing to 72 s.", "r²SCAN single point with band energies, 2 runs (cell with vacuum): 80 s (108 atoms, 9 k-points, bands at 17 k-points) and 3.9 min (216 atoms, 4 k-points, bands at 14 k-points) on 16 vCPUs (AMD EPYC).", "r²SCAN single point with band energies, 2 runs (36 atoms, bands at 1 k-point): 10 s (16 k-points) and 11 s (25 k-points) on 4 vCPUs (AMD EPYC).", "HSE06 single point with band energies (36 atoms, 16 k-points, bands at 1 k-point): 18 s on 16 vCPUs (AMD EPYC).", "HSE06 single point (144 atoms, 1 k-point, cell with vacuum): 81 s on 16 vCPUs (AMD EPYC).", "Together these used 18 vCPU-hours.", "These runs were for 5 cuts of its faces together."]}}